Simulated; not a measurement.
{"formula": "LiPdRhO4", "space_group": "Imma", "property": "effective masses", "method": {"name": "r²SCAN without spin–orbit coupling or phonons, as the bare bands' conductivity masses, averaged over each edge's carriers at 300 K", "program": "The DFT code and BoltzTraP2 26.3.1", "known_error": "We have no test on the edges of a gap that may lie between d levels, whose masses depend strongly on the functional."}, "notes": ["A carrier's mass is the harmonic mean over directions.", "The distance to the next band is the least at one k-point, among the states within 0.1 eV of the edge.", "Coordinates of k are in the reciprocal axes of the conventional cell."], "caution": "Some of these results are doubtful; see the notes after them.", "structure": {"cell": {"a": 6.021, "b": 6.042, "c": 8.512}, "sites": [["Li", "4e", 0, 0.25, 0.6185], ["Pd", "4c", 0.25, 0.25, 0.25], ["Rh", "4a", 0, 0, 0], ["O", "8h", 0, 0.0258, 0.2388], ["O", "8i", 0.2258, 0.25, 0.0143]], "relaxed_in": "r²SCAN", "starting_structure": "a calculated one from the Alexandria database"}, "values": {"electron_mass_mₑ": 0.7, "electron_masses_by_direction_mₑ": {"along c": 0.5, "along b": 0.8, "along a": 0.96}, "electron_density_of_states_mass_mₑ": 0.69, "effective_density_of_conduction_states_at_300_K_per_cm3": 1.4e+19, "conduction_bottom_at": "zone-boundary point k = (0, 0, 1)", "distance_to_the_next_conduction_band_eV": 0.4, "hole_mass_mₑ": 1.9, "hole_masses_by_direction_mₑ": {"along c": 1.5, "along b": 1.5, "along a": 5.0}, "hole_density_of_states_mass_mₑ": 2.0, "effective_density_of_valence_states_at_300_K_per_cm3": 6.9e+19, "valence_top_at": "zone-boundary point k = (0, 0, 1)", "distance_to_the_next_valence_band_eV": 0.15}, "ground_state": {"method": "r²SCAN", "program": "dft", "energy_above_hull_meV_per_atom": 14, "magnetic_order": "none"}, "notes_on_the_results": {"notes": ["The gap of these bands, 0.47 eV, is well under HSE06's with spin–orbit coupling, 1.58, but HSE06 can overstate the gaps of such compounds, so either may be the nearer.", "The remaining notes are on the crystal's structure and ground state.", "In r²SCAN, a gap as narrow as this crystal's is often half the real one, or less."]}, "run_times": {"this_property": ["r²SCAN single point with band energies, 2 runs (14 atoms, 5×5×5 k-mesh): 10 s (bands at 20 k-points) and 16 s (bands at 64 k-points) on 4 vCPUs (Intel Xeon).", "r²SCAN single point with band energies, 4 runs (14 atoms, 5×5×5 k-mesh): from 5 s (bands at 168 k-points) to 18 s (bands at 273 k-points) on 16 vCPUs, summing to 44 s.", "BoltzTraP2, band interpolation and Boltzmann transport (14 atoms, 6 bands, 497 irreducible k-points): 25 s on 4 vCPUs (AMD EPYC).", "Together these used 15 vCPU-minutes."]}}